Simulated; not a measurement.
{"formula": "CoIrTe6", "space_group": "R-3", "property": "plasma frequency and Fermi velocity", "method": {"name": "r²SCAN", "program": "The DFT code and BoltzTraP2 26.3.1", "known_error": "In our tests on 28 metals, its plasma frequencies missed the measured ones by 13% in the median and were mostly too high, most of all in the magnets Fe and FeSn, at 1.7 and 2.6 times the measured."}, "notes": ["BoltzTraP2 interpolated the bands from 1342 irreducible k-points. The sums over the Fermi surface are at 300 K, without spin–orbit coupling. The plasma frequency is Drude's, unscreened. All electrons are taken to have one mean free path λ, which isn't calculated. Correlations that make electrons heavier are left out."], "values": {"plasma_frequency_eV": 3.13, "rms_fermi_velocity_1e5_m_per_s": 4.9, "resistivity_times_mean_free_path_1e-16_ohm_m2": 26.2, "lowest_plasma_frequency_eV": 2.85, "highest_plasma_frequency_eV": 3.64, "resistivity_times_mean_free_path_along_best_axis_1e-16_ohm_m2": 20.4, "resistivity_times_mean_free_path_along_worst_axis_1e-16_ohm_m2": 30.7}, "structure": {"cell": {"a": 6.509, "c": 15.894}, "sites": [["Co", "3a", 0, 0, 0], ["Ir", "3b", 0, 0, 0.5], ["Te", "18f", 0.0093, 0.316, 0.7487]], "relaxed_in": "r²SCAN", "starting_structure": "a calculated one from the Alexandria database"}, "ground_state": {"method": "r²SCAN", "program": "dft", "energy_above_hull_meV_per_atom": 96, "magnetic_order": "none"}, "notes_on_the_results": {"notes": ["The plasma frequency is 2.85 eV in the ab plane and 3.64 along c, with a root mean square of 3.13. On their own k-mesh, these sums have 0.38 states per eV and atom at the Fermi level.", "The resistivity times λ is 30.7 × 10⁻¹⁶ Ω m² in the ab plane and 20.4 along c, with a harmonic mean of 26.2."]}, "run_times": {"this_property": ["r²SCAN single point with band energies (8 atoms, 6×6×6 k-mesh, bands at 60 k-points): 19 s on 4 vCPUs (AMD EPYC).", "r²SCAN single point with band energies, 6 runs (8 atoms, 6×6×6 k-mesh): from 10 s (bands at 172 k-points) to 31 s (bands at 1,342 k-points) on 16 vCPUs (AMD EPYC), summing to 1.8 min.", "BoltzTraP2, band interpolation and Boltzmann transport, 4 runs (8 atoms, 5 bands): from 4 s (60 irreducible k-points) to 10 s (1,342 irreducible k-points) on 4 vCPUs (AMD EPYC), summing to 23 s.", "Together these used 31 vCPU-minutes."]}}